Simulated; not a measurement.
{"material": "amorphous SiO₂", "defect": "interstitial H", "method": "These results are calculated by density functional theory, in the hybrid HSE06 unless a key names another functional. The film is modelled by 6 periodic cells, with no surface, which were chosen from 12 for a low energy, a wide gap and few dangling bonds. First the learned potential PET-MAD-S 1.6 quenched them from the melt at about 80 K/ps, with springs to keep hot anions from pairing. r²SCAN then aged each by keeping whichever of over 100 local disturbances lowered it, and r²SCAN+rVV10 relaxed it to zero stress. Plain r²SCAN then relaxed its atoms once more. Each site is a random hollow of a cell. The film only relaxes about the defect, and isn't melted or annealed with it, so an impurity that was there during growth may be bonded otherwise. The search can move the defect by a bond or more, and to another place at each charge. Our plane-wave PAW DFT code relaxed each charge at fixed volume and spin, first in r²SCAN (500 eV) from distorted starts and from the neighbouring charges' structures, and then in HSE06 (450 eV) from the best of those, at the k-point (¼, ¼, ¼), with Γ too for the band edges. Spin–orbit coupling and zero-point motion are left out. Charged cells have Kumagai and Oba's correction, and vertical levels that of Gake et al., both in our own code, with the film's dielectric constants from perturbation theory in r²SCAN, at Γ in one to three of its cells.", "known_error": "In our tests, mostly on vacancies, H and main-group guests in oxides and nitrides, a site's thermodynamic level in HSE06 moved by 0.05 eV in VASP at the same structures (root mean square), by 0.2 in a cell four times as large, and by 0.2 with 60% more starts, which moved a mean of six sites by 0.1. Most hardly moved, and a few by 1 eV or more. Those starts moved HSE06's vertical levels by 0.4 eV, and formation energies in both HSE06 and r²SCAN by 0.2, apart from two sites in Si₃N₄. Where we compared them, HSE06's gaps of such cells lay from about 1.5 eV under measured ones (SiO₂ and AlN) to about 1 over (Nb₂O₅), so whether a level near an edge is in a real film's gap isn't settled.", "check_against_measurements": "In HSE06, eleven vertical levels in amorphous oxides were 0.9 eV from measured absorption, photoemission and detrapping energies (root mean square), which misses our bar of 0.6, though an absorption also has the attraction that these leave out. The error in a change was 1.2 eV, against 2.1 for predicting none. HSE06's thermodynamic levels in two silicate glasses failed against redox potentials in melts: under 80% of pairs were in order, and changes were worse than predicting none. A melt compensates each charge and these cells don't, and the errors follow the defect's charge, by about 1 eV for each unit.", "warnings": ["Some of these results are doubtful; see the notes after them."], "definitions": "A level is the Fermi level at which two relaxed charges are equal in energy, whatever barrier lies between them. A vertical level keeps the atoms of its first charge, and has no attraction between electron and hole. Each method's edges are its own highest filled and lowest empty levels of the same cell with nothing added. They can be tail states, and they and the film's own traps can lie on the miscoordinated atoms that a fast quench leaves. U is the level at which a charge gains an electron less that at which it loses one. It is given only at sites where every carrier is on or beside the defect, so its mean needn't be the difference of the mean levels. A carrier counts as spread if under about half of it lies in a sphere of 15 atoms' volume. So small a cell can't hold a shallow, hydrogen-like state. A state with no unpaired electron is spin-restricted. Each method has its own state of each charge, which is the lowest that it found, except that one with a spread carrier has to be 0.7 eV lower to count, and one with a carrier trapped elsewhere 0.5 eV. Charges that weren't tried can be lower, as the film itself can trap further carriers. A bond is any contact within 0.45 Å of the covalent radii's sum that no third atom bridges at over 80°. Formation energies have the Fermi level at the method's own valence edge, and exchange atoms with H₂ molecules. They leave out what the glass itself gained, where undoing the defect shows a gain. An atom's spin or share is that in its Voronoi cell.", "charges_tried": ["+1", "0", "−1"], "site": "3 of 12", "place_angstrom": [2.73, 11.29, 3.13], "the_host_cells_atoms_by_number_of_bonds_in_r2scan": {"O": {"2": 72}, "Si": {"4": 36}}, "structure_before_relaxing_made_from_the_r2scan_host": {"lattice_angstrom": [[11.573, 0.278, -0.173], [0.278, 11.647, -0.398], [-0.173, -0.398, 12.012]], "positions_angstrom": {"O1": [11.55, 1.8, 0.83], "O2": [6.22, 11.76, 7.34], "O3": [9.06, 4.94, 7.55], "O4": [9.46, 1.67, 4.5], "O5": [2.82, 9.29, 10.07], "O6": [7.83, 0.16, 9.58], "O7": [5.97, 9.45, 3.18], "O8": [5.04, 8.09, 9.3], "O9": [9.36, 8.62, 0.98], "O10": [10.92, 0.62, 6.37], "O11": [7.13, 5.08, 9.16], "O12": [0.29, 8.32, 0.13], "O13": [6.18, 2.17, 6.28], "O14": [11.46, 4.52, 8.47], "O15": [6.84, 6.25, 6.73], "O16": [9.42, 6.23, 2.07], "O17": [9.95, 2.42, 8.13], "O18": [7.97, 3.73, 5.26], "O19": [4.25, 6.67, 6.3], "O20": [4.4, 7.66, 2.12], "O21": [3.64, 11.32, 11.55], "O22": [7.16, 9.54, 8.37], "O23": [1.06, 10.72, 11.32], "O24": [9.03, 8.34, 3.58], "O25": [0.81, 1.28, 8.5], "O26": [10.84, 4.31, 1.14], "O27": [2.21, 3.88, 9.85], "O28": [11.27, 8.5, 5.04], "O29": [9.69, 3.98, 3.41], "O30": [7.28, 8.12, 10.61], "O31": [9.84, 0.25, 11.17], "O32": [7.1, 7.46, 2.0], "O33": [9.38, 9.54, 9.69], "O34": [6.67, 11.41, 4.75], "O35": [1.03, 6.26, 1.43], "O36": [5.77, 2.05, 1.22], "O37": [2.91, 9.65, 0.79], "O38": [0.55, 5.64, 10.83], "O39": [10.62, 11.47, 8.32], "O40": [3.7, 2.53, 2.79], "O41": [3.81, 9.52, 7.5], "O42": [4.88, 0.26, 3.14], "O43": [10.87, 10.9, 0.81], "O44": [11.3, 9.16, 2.58], "O45": [2.97, 0.24, 9.46], "O46": [2.83, 4.79, 7.46], "O47": [3.2, 2.32, 7.94], "O48": [2.83, 7.27, -0.07], "O49": [8.33, 0.5, 6.56], "O50": [5.54, 6.06, 10.92], "O51": [5.14, 8.74, -0.09], "O52": [2.07, 9.24, 5.57], "O53": [10.55, 3.68, 5.95], "O54": [6.18, 2.53, 3.71], "O55": [4.28, 10.4, 4.9], "O56": [2.76, 7.27, 8.41], "O57": [4.34, 1.89, 10.96], "O58": [8.51, 7.28, 8.47], "O59": [1.81, 7.33, 3.75], "O60": [1.57, 6.69, 6.22], "O61": [5.64, 11.17, 9.85], "O62": [9.91, 10.68, 4.3], "O63": [0.06, 3.0, 11.02], "O64": [4.72, 4.18, 9.17], "O65": [2.75, 4.99, 2.92], "O66": [5.87, 7.0, 4.3], "O67": [11.7, 5.56, 3.37], "O68": [1.82, 3.33, 1.11], "O69": [5.49, 4.56, 5.28], "O70": [2.43, 0.01, 6.89], "O71": [6.23, 3.59, 11.29], "O72": [4.28, 4.17, 0.85], "Si73": [10.28, 3.91, 7.55], "Si74": [9.55, 11.15, 9.48], "Si75": [2.54, 10.13, 11.44], "Si76": [1.23, 6.99, 0.02], "Si77": [10.85, 9.31, 1.02], "Si78": [2.36, 0.97, 8.18], "Si79": [3.82, 8.29, 0.74], "Si80": [5.73, 7.65, 10.69], "Si81": [1.28, 7.89, 5.18], "Si82": [9.57, 0.42, 5.51], "Si83": [10.37, 9.19, 3.91], "Si84": [8.11, 8.6, 9.3], "Si85": [7.85, 5.89, 7.96], "Si86": [3.59, 8.6, 8.82], "Si87": [5.63, 6.13, 5.65], "Si88": [6.75, 11.07, 8.69], "Si89": [8.7, 7.67, 2.13], "Si90": [5.91, 4.7, 10.13], "Si91": [0.65, 4.19, 10.08], "Si92": [2.87, 6.34, 7.09], "Si93": [5.47, 10.8, 3.89], "Si94": [10.89, 1.11, 7.92], "Si95": [5.82, 7.87, 2.92], "Si96": [3.24, 10.19, 6.12], "Si97": [6.72, 0.65, 6.44], "Si98": [4.03, 0.35, 10.66], "Si99": [0.32, 3.05, 0.6], "Si100": [9.45, 3.27, 4.8], "Si101": [10.43, 5.05, 2.49], "Si102": [5.29, 3.13, 0.09], "Si103": [1.47, 5.98, 2.95], "Si104": [3.26, 3.78, 8.63], "Si105": [3.12, 3.77, 1.92], "Si106": [5.14, 1.8, 2.71], "Si107": [6.44, 3.27, 5.12], "Si108": [11.2, 0.36, 0.21], "H109": [2.73, 11.29, 3.13]}}, "gap_in_hse06_ev": 7.48, "gap_in_r2scan_ev": 6.37, "levels": [{"charges": "+1/0", "above_valence_edge_in_hse06_ev": 5.3, "below_conduction_edge_in_hse06_ev": 2.18, "above_valence_edge_in_r2scan_ev": 4.36}, {"charges": "0/−1", "above_valence_edge_in_hse06_ev": 3.99, "below_conduction_edge_in_hse06_ev": 3.48, "above_valence_edge_in_r2scan_ev": 3.07}, {"charges": "+1/−1", "above_valence_edge_in_hse06_ev": 4.65, "below_conduction_edge_in_hse06_ev": 2.83, "above_valence_edge_in_r2scan_ev": 3.72}], "vertical_levels": [{"from_charge": "0", "to_charge": "+1", "above_valence_edge_in_hse06_ev": -1.26, "below_conduction_edge_in_hse06_ev": 8.73, "notes_on_hse06": ["Here it lies within the valence band."]}, {"from_charge": "−1", "to_charge": "0", "above_valence_edge_in_hse06_ev": 1.4, "below_conduction_edge_in_hse06_ev": 6.08}], "u_by_charge_in_hse06_ev": {"0": -1.3}, "states_in_hse06": [{"charge": "+1", "unpaired_electrons": 0, "carriers": "on or beside the defect", "lowest_of_the_charges_tried_at_fermi_levels": "below 4.65 eV", "formation_energy_in_hse06_ev": -3.02, "formation_energy_in_r2scan_ev": -2.11, "correction_included_in_hse06_ev": 0.45, "bonds_of_the_added_H": "O at 1.00 Å", "unpaired_electrons_tried_in_either_method": [0], "starts": {"HSE06": 1, "r²SCAN": 25}, "largest_force_ev_per_angstrom": 0.019, "relaxed_positions_of_atoms_that_moved_over_0.15_angstrom": {"O29": [9.58, 4.11, 3.44], "O44": [11.18, 9.06, 2.51], "H109": [8.65, 8.72, 0.11]}}, {"charge": "0", "unpaired_electrons": 1, "carriers": "on or beside the defect", "formation_energy_in_hse06_ev": 2.28, "formation_energy_in_r2scan_ev": 2.26, "bonds_of_the_added_H": "none", "atoms_with_most_spin": [{"atom": "H109", "spin": 0.96}], "other_minima": [{"uncorrected_energy_over_this_in_hse06_ev": 0.14, "unpaired_electrons": 1}], "unpaired_electrons_tried_in_either_method": [1], "starts": {"HSE06": 2, "r²SCAN": 31}, "largest_force_ev_per_angstrom": 0.006, "relaxed_positions_of_atoms_that_moved_over_0.15_angstrom": {"H109": [7.61, 11.13, 0.64]}}, {"charge": "−1", "unpaired_electrons": 0, "lowest_of_the_charges_tried_at_fermi_levels": "above 4.65 eV", "formation_energy_in_hse06_ev": 6.28, "formation_energy_in_r2scan_ev": 5.33, "correction_included_in_hse06_ev": 0.42, "bonds_of_the_added_H": "Si at 1.48 Å", "unpaired_electrons_tried_in_either_method": [0], "starts": {"HSE06": 1, "r²SCAN": 20}, "largest_force_ev_per_angstrom": 0.008, "relaxed_positions_of_atoms_that_moved_over_0.15_angstrom": {"O1": [11.4, 1.81, 0.9], "O2": [6.16, 11.9, 7.39], "O4": [9.32, 1.67, 4.58], "O5": [2.61, 9.22, 10.14], "O8": [4.96, 8.34, 9.35], "O10": [10.76, 0.52, 6.36], "O13": [6.39, 2.34, 6.33], "O16": [9.32, 6.12, 2.15], "O18": [8.03, 3.92, 5.15], "O25": [0.86, 1.19, 8.32], "O29": [9.85, 3.8, 3.35], "O34": [6.12, 11.76, 4.74], "O36": [5.96, 2.28, 1.15], "O40": [3.85, 2.46, 2.73], "O41": [3.41, 9.4, 7.57], "O42": [5.35, 0.25, 2.79], "O49": [8.12, 0.27, 6.42], "O50": [5.43, 6.16, 10.74], "O52": [2.02, 9.36, 5.38], "O55": [4.6, 9.92, 5.21], "O56": [2.84, 7.07, 8.61], "O60": [1.61, 6.89, 6.36], "O64": [4.69, 4.22, 9.02], "O68": [1.79, 3.18, 1.22], "O70": [2.62, -0.02, 6.77], "O71": [6.13, 3.72, 11.19], "Si78": [2.43, 0.92, 8.05], "Si82": [9.43, 0.34, 5.48], "Si86": [3.43, 8.55, 8.91], "Si90": [5.83, 4.79, 10.01], "Si93": [5.14, 10.86, 3.77], "Si97": [6.55, 0.73, 6.39], "Si106": [5.36, 1.81, 2.62], "H109": [3.72, 11.13, 3.43]}}], "notes_on_the_results": {"warnings": ["HSE06 often shares a hole between two O in silica, as at five of our six sites of Al there, where spin resonance finds it on one."]}}